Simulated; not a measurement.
{"formula": "C6HCl4NO2", "space_group": "P-1", "property": "Bader charges", "method": {"name": "r²SCAN+rVV10, with Bader's analysis of the density", "program": "our DFT code", "known_error": "In our tests on over 100 crystals, our DFT code's and VASP's mean charges of an element differed by 0.01 e in the median, and by about 0.3 e at most, in perchlorates, where our DFT code's match a calculation with all the electrons."}, "notes": ["Sites are numbered by element in the order of the structure's list, and are given only where an element's atoms differ by 0.05 e or more.", "A Bader charge is not an oxidation state: in a salt it's usually smaller, and in an alloy it also counts how the atoms share the space.", "Our own script averages the atoms' charges, and gives any maximum of the density on a bond between two like atoms of a non-metal or metalloid to those atoms.", "The remaining notes are on the crystal's structure and ground state.", "In a crystal of molecules, the gap in r²SCAN+rVV10 was typically 35 to 45% narrower than by G₀W₀ in our tests."], "structure": {"cell": {"a": 8.598, "b": 10.806, "c": 10.731, "alpha": 78.92, "beta": 75.29, "gamma": 65.52}, "sites": [["C", "2i", 0.0163, 0.3112, 0.3895], ["C", "2i", 0.0377, 0.5538, 0.6648], ["C", "2i", 0.0658, 0.5202, 0.3204], ["C", "2i", 0.1763, 0.2485, 0.4297], ["C", "2i", 0.2265, 0.4601, 0.3596], ["C", "2i", 0.2761, 0.3257, 0.4147], ["C", "2i", 0.2844, 0.1552, 0.1004], ["C", "2i", 0.3633, 0.0273, 0.166], ["C", "2i", 0.3796, 0.2374, 0.0567], ["C", "2i", 0.3762, 0.9295, 0.8588], ["C", "2i", 0.4536, 0.8, 0.9222], ["C", "2i", 0.4674, 0.0148, 0.815], ["H", "2i", 0.1613, 0.5059, 0.6964], ["H", "2i", 0.4068, 0.1147, 0.7656], ["O", "2i", 0.216, 0.4691, 0.0377], ["O", "2i", 0.3294, 0.364, 0.8631], ["O", "2i", 0.4379, 0.2841, 0.5699], ["O", "2i", 0.4325, 0.809, 0.6103], ["N", "2i", 0.3016, 0.3682, 0.9797], ["N", "2i", 0.441, 0.262, 0.462], ["Cl", "2i", -0.0058, 0.6866, 0.2537], ["Cl", "2i", 0.0787, 0.2121, 0.0711], ["Cl", "2i", 0.1158, 0.7763, 0.5922], ["Cl", "2i", 0.1676, 0.9822, 0.8357], ["Cl", "2i", 0.2485, 0.0834, 0.4983], ["Cl", "2i", 0.2536, 0.9201, 0.2224], ["Cl", "2i", 0.3497, 0.6893, 0.9729], ["Cl", "2i", 0.3608, 0.5457, 0.3407]], "relaxed_in": "r²SCAN+rVV10", "starting_structure": "a measured one from the Crystallography Open Database"}, "values": {"mean_charges_e": {"C": 0.16, "H": 0.14, "O": -0.45, "N": 0.43, "Cl": -0.16}, "charges_of_unlike_sites_e": {"C1": 0.13, "C2": 0.07, "C3": 0.13, "C4": 0.16, "C5": 0.17, "C6": 0.28, "C7": 0.17, "C8": 0.13, "C9": 0.28, "C10": 0.14, "C11": 0.17, "C12": 0.07}, "mean_basin_volumes_Å3": {"C": 9.1, "H": 6.0, "O": 16.8, "N": 6.3, "Cl": 28.9}}, "ground_state": {"method": "r²SCAN+rVV10", "program": "our DFT code", "energy_above_hull_meV_per_atom": 383, "magnetic_order": "none"}, "notes_on_the_results": {"notes": ["The remaining notes are on the crystal's structure and ground state.", "Its volume ends 6% smaller than in the measured structure from which it began. The calculation leaves out thermal and zero-point expansion."]}, "run_times": {"this_property": ["Our DFT code, r²SCAN+rVV10 single point with Bader charges (56 atoms, 60 k-points): 82 s on 16 vCPUs (Intel Xeon)."]}}